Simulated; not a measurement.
{"formula": "C20H14N4O4", "space_group": "P-1", "property": "orbital make-up of the electronic states", "method": {"name": "r²SCAN+rVV10, with Löwdin's projections of the states", "program": "our DFT code", "known_error": "In our tests on 61 crystals, our DFT code and VASP agreed within 0.05 eV on a centre and 1 point on a share nine times in ten, but another choice of orbitals often changes a share by 10 to 60% of itself, and typically moves a centre by 0.1 eV, or by 0.3 for an early metal's d and 0.7 for a metal's p."}, "notes": ["Our DFT code projects the states on free atoms' orbitals, made orthogonal by Löwdin's method, and our own script averages over energy, so counts and shares are approximate.", "A shell's centre is the mean energy of the middle 80% of its filled states, over all its element's atoms, and its marks are the means around their 10% and 90% points. Its count includes its share of the bonds, so a formally empty shell has one too.", "Energies are from the valence-band top, and states are counted down to −12 eV. A shell may have gaps between its marks, so its centre is a mean and needn't be a level. Weight in a distant band can pull a mark far out, and the centre too.", "The shares of the highest filled and the lowest empty state are means over any states that are degenerate with them. Those within 0.3 eV can differ, since a flatter band nearby can outweigh that state.", "The rest of the states lies in shells that aren't named, such as most elements' outer s, or in no orbital, as between the atoms."], "caution": "Some of these results are doubtful; see the notes after them.", "values": {"filled_shells": {"C 2p": {"electrons_per_atom": 2.8, "centre_eV": -5.13, "lower_mark_eV": -9.8, "upper_mark_eV": -1.4}, "H 1s": {"electrons_per_atom": 0.7, "centre_eV": -6.15, "lower_mark_eV": -10.2, "upper_mark_eV": -3.1}, "O 2p": {"electrons_per_atom": 4.4, "centre_eV": -3.95, "lower_mark_eV": -8.7, "upper_mark_eV": -1.7}, "N 2p": {"electrons_per_atom": 2.7, "centre_eV": -5.53, "lower_mark_eV": -9.1, "upper_mark_eV": -1.2}}, "shares_within_0.3_eV_of_the_valence_band_top_percent": {"C 2p": 68, "N 2p": 23, "H 1s": 2, "O 2p": 2, "the rest": 5}, "shares_within_0.3_eV_of_the_conduction_band_bottom_percent": {"C 2p": 40, "O 2p": 33, "N 2p": 24, "the rest": 3}, "shares_of_the_highest_filled_state_percent": {"C 2p": 70, "N 2p": 22, "H 1s": 2, "O 2p": 2, "the rest": 4}, "shares_of_the_lowest_empty_state_percent": {"C 2p": 42, "O 2p": 33, "N 2p": 22, "the rest": 3}}, "structure": {"cell": {"a": 6.827, "b": 7.191, "c": 8.811, "alpha": 73.18, "beta": 83.56, "gamma": 90.08}, "sites": [["C", "2i", 0.0297, 0.4008, 0.3842], ["C", "2i", 0.1434, 0.4983, 0.6009], ["C", "2i", 0.1404, 0.1475, 0.2898], ["C", "2i", 0.1739, 0.4014, 0.486], ["C", "2i", 0.1896, 0.1622, 0.0021], ["C", "2i", 0.1919, 0.0576, 0.1632], ["C", "2i", 0.2454, 0.0742, 0.8849], ["C", "2i", 0.2485, 0.864, 0.2045], ["C", "2i", 0.302, 0.8818, 0.9295], ["C", "2i", 0.3024, 0.7735, 0.088], ["H", "2i", 0.1466, 0.3124, 0.9714], ["H", "2i", 0.1767, 0.0667, 0.409], ["H", "2i", 0.2551, 0.5026, 0.6783], ["H", "2i", 0.2475, 0.1512, 0.7598], ["H", "2i", 0.2512, 0.7852, 0.3294], ["H", "2i", 0.3118, 0.3301, 0.4704], ["H", "2i", 0.3477, 0.6245, 0.1172], ["O", "2i", 0.3805, 0.894, 0.6645], ["O", "2i", 0.4198, 0.6238, 0.8451], ["N", "2i", 0.0571, 0.3114, 0.2633], ["N", "2i", 0.3707, 0.7938, 0.8044]], "relaxed_in": "r²SCAN+rVV10", "starting_structure": "a measured one from the Crystallography Open Database"}, "ground_state": {"method": "r²SCAN+rVV10", "program": "our DFT code", "energy_above_hull_meV_per_atom": 394, "magnetic_order": "none"}, "notes_on_the_results": {"notes": ["What a shell has below the lowest energy that is counted, as in the 2s bands of N, O and F, is left out, so its count can be short. That limit may run through a band here, so the marks and centres of H 1s may depend on it.", "The remaining notes are on the crystal's structure and ground state.", "In our tests on crystals of molecules, so narrow a gap in r²SCAN+rVV10 was typically 25 to 40% narrower than HSE06's, which may itself be too narrow."]}, "run_times": {"this_property": ["Our DFT code, r²SCAN+rVV10 single point with density of states (42 atoms, 48 k-points, 448-point k-mesh for the density of states): 2.1 min on 16 vCPUs (Intel Xeon)."]}}